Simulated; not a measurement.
{"what": "The passage of one Pt atom through monolayer 1H-MoS₂ with one S vacancy in the upper face, at 6% biaxial tension.", "series": ["Metals through monolayer 1H-MoS₂ with one S vacancy in the upper face, at 6% biaxial tension (the metal changes)", "Pt through monolayer 1H-MoS₂ with one S vacancy in the upper face, under biaxial tension (the strain changes)"], "method": "Plane-wave PAW DFT in our DFT code, with a smooth cutoff about 570 eV, Gaussian smearing of 0.01 eV, a dipole correction and a search for lower electronic states at each minimum and top. Structures, and every value that names no other method, are from r²SCAN+rVV10 on Γ alone, at its own lattice constant. The values of HSE06+rVV10, rev-vdW-DF2, RPBE are single points at those structures, and not their own minima or saddles. HSE06's rVV10 has our DFT code's own fitted damping. RPBE has no dispersion. Each value under energies includes the change that r²SCAN+rVV10 gave on a Γ-centred 3×3 k-mesh. The periodic cell is neutral, with one guest, and the sheet free-standing, with no substrate, metal film or field. Energies are static, with no zero-point or thermal terms, and with collinear spin and no spin–orbit coupling.", "search": "The learned potential PET-MAD-S 1.6 proposed the structures: it dropped the atom on up to ten spots of each face (or of one, where they're alike) and put it at 16 random places in the sheet, all within 2.5 Å of the defect's middle, and relaxed 15 ways through, of which 2 had their minima relaxed in DFT. The minima and tops given here were then relaxed in r²SCAN+rVV10, with every atom free and the cell fixed, the tops by a climbing elastic band. The atom was also dropped into the widest channel, and straight over the potential's best landing, in r²SCAN+rVV10 itself. The path is the lowest over all those hops, which may be joined through copies by symmetry. Hops that looked far lower than the highest weren't climbed. No path was tried on which the atom stays behind in place of one of the sheet's, so a lower route may exist.", "lab_check": "The barriers are unchecked, as we found no measured one for a metal's passage through a known opening. Against related measurements, mostly on supported sheets or bulk crystals, r²SCAN+rVV10 missed two of our marks. Taking a top under the free atom's energy plus 0.3 eV as passable, it gave 4 of 5 reported outcomes (3 of them inferred with DFT's help), but not the only one that was blocked, Au at bilayer silica. For K on graphene it gave a binding 46% (0.46 eV) stronger, and a height just over 7% lower, than those on graphite, against marks of 25% and 7%. It met our marks on 6 bond lengths in graphene's holes (1.2% off on average; 4 are EXAFS fits of N-doped carbon powders) and on adatoms' sites and magnetism (5 of 6 right, but not Co's site).", "known_errors": "The search can miss a lower path or minimum. A second one, with other random starts and twice the effort, moved 5 of 58 random cases' barriers by over 0.1 eV: one down by 0.4 eV (53%), and four up by 8 to 14%. Another learned potential led DFT to a barrier over 0.1 eV lower in 2 of 27 (by 4 to 5%), and to such a deeper minimum in 1 of 28 (by 7% of its binding). Cells about twice as large moved 10 barriers by 0.05 eV on average (1.5% of their mean, but 45% of the smallest), and their binding energies by up to 7%, though the cases that depend most on the k-mesh weren't among them. In 4 cases VASP, on the same structures, differed by up to 0.02 eV in the barrier (at most 8%) and up to 0.13 eV in the binding energy (29% of that one).", "definitions": "A minimum counts if the guest has pulled none of the sheet's atoms from its place and lies within 3.3 Å of the defect's axis, or else only where no other was found. A landing is the lowest such one that an atom dropped from that side relaxed into, which can lie within the sheet, or at which the proposed paths stopped at over 2.1 Å from the middle on that side, if the way from there has the same top. A barrier is the path's top over that landing, so it leaves out the energy to get away again afterwards. The binding energy is the free atom's and the empty sheet's, less that of the deepest minimum that counts, which needn't lie on the path. A height is over the sheet's middle plane, as that lies about the atom. The solid metal is fcc Pt.", "empty_sheet": {"cell": "Mo27S53", "unstrained_lattice_constant_A": 3.172, "faces_are_alike": false, "widest_straight_channel_radius_to_the_nuclei_A": 1.95, "cell_moment_muB": {"r²SCAN+rVV10": 2.0, "HSE06+rVV10": 2.0, "rev-vdW-DF2": 2.0, "RPBE": 2.0}, "highest_filled_and_lowest_empty_level_from_the_upper_vacuum_eV": {"r²SCAN+rVV10": [-5.76, -5.29], "HSE06+rVV10": [-6.08, -5.24]}, "about": "This is the lowest form that was found from starts near the plain cut. One whose atoms have hopped to other sites could be lower.", "largest_move_as_the_opening_relaxed_A": 0.72}, "free_atom_moment_muB": {"r²SCAN+rVV10": 2.0, "HSE06+rVV10": 2.0, "rev-vdW-DF2": 2.0, "RPBE": 2.0}, "outcome": "A negative barrier means that those single points put the top's structure under the landing's, so that they show no barrier at that structure. In r²SCAN+rVV10 the opening holds the atom 2.7 eV more tightly than the perfect sheet does, so getting away costs more than passing.", "energies": {"barrier_from_above_eV": {"r²SCAN+rVV10": 1.97, "HSE06+rVV10": 1.04, "rev-vdW-DF2": 2.33, "RPBE": 2.5}, "barrier_from_below_eV": {"r²SCAN+rVV10": 0.36, "HSE06+rVV10": -0.06, "rev-vdW-DF2": 0.39, "RPBE": 0.45}, "binding_energy_eV": {"r²SCAN+rVV10": 6.24, "HSE06+rVV10": 5.64, "rev-vdW-DF2": 6.5, "RPBE": 5.41}, "top_over_the_free_atom_eV": {"r²SCAN+rVV10": -4.27, "HSE06+rVV10": -4.6, "rev-vdW-DF2": -4.17, "RPBE": -2.91}, "deepest_minimum_over_the_solid_metal_eV": {"r²SCAN+rVV10": -0.13}, "top_over_the_solid_metal_eV": {"r²SCAN+rVV10": 1.84}, "deepest_minimum_over_an_adatom_on_the_perfect_sheet_eV": {"r²SCAN+rVV10": -2.7, "HSE06+rVV10": -2.35, "rev-vdW-DF2": -3.0, "RPBE": -2.85}, "top_over_an_adatom_on_the_perfect_sheet_eV": {"r²SCAN+rVV10": -0.73, "HSE06+rVV10": -1.31, "rev-vdW-DF2": -0.68, "RPBE": -0.35}}, "agreement": {"barrier_from_above": "The 4 functionals span 1.46 eV (74% of r²SCAN+rVV10's value), and agree on the sign.", "binding_energy": "The 4 functionals span 1.09 eV (17% of r²SCAN+rVV10's value), and agree on the sign.", "top_over_the_free_atom": "The 4 functionals span 1.69 eV (40% of r²SCAN+rVV10's value), and agree on the sign."}, "rates": {"about": "log₁₀ of the passages a second of an atom at the upper landing, by Arrhenius's law with an assumed, and not calculated, attempt frequency of 10¹³ per second. It leaves out getting away on the far side, and the atom's leaving by easier ways.", "at_100_C": {"r²SCAN+rVV10": -13.6, "HSE06+rVV10": -1.0, "rev-vdW-DF2": -18.5, "RPBE": -20.8, "spread_in_decades": 19.7}, "at_400_C": {"r²SCAN+rVV10": -1.7, "HSE06+rVV10": 5.2, "rev-vdW-DF2": -4.4, "RPBE": -5.7, "spread_in_decades": 10.9}}, "landing_from_above": {"height_A": 1.62, "nearest_neighbours_A": {"Mo": [2.62, 2.62, 2.63]}, "guest_hirshfeld_moment_muB": 0.0, "guest_bader_charge_e": -0.44, "largest_move_of_a_sheet_atom_A": 0.59, "cell_moment_muB": {"r²SCAN+rVV10": 0.0, "HSE06+rVV10": 0.0, "rev-vdW-DF2": 0.0, "RPBE": 0.0}, "highest_filled_and_lowest_empty_level_from_the_upper_vacuum_eV": {"r²SCAN+rVV10": [-5.69, -5.21], "HSE06+rVV10": [-5.99, -5.16]}}, "landing_from_below": {"height_A": -1.19, "nearest_neighbours_A": {"S": [2.35, 2.4, 2.4], "Mo": [2.56, 2.56, 2.77]}, "guest_hirshfeld_moment_muB": 0.1, "guest_bader_charge_e": -0.17, "largest_move_of_a_sheet_atom_A": 1.41, "cell_moment_muB": {"r²SCAN+rVV10": 2.0, "HSE06+rVV10": 2.0, "rev-vdW-DF2": 2.0, "RPBE": 2.0}, "highest_filled_and_lowest_empty_level_from_the_upper_vacuum_eV": {"r²SCAN+rVV10": [-5.77, -5.42], "HSE06+rVV10": [-6.11, -5.37]}}, "top_of_the_path": {"height_A": 0.53, "nearest_neighbours_A": {"S": [2.24, 2.38], "Mo": [2.57, 2.71, 2.71]}, "guest_hirshfeld_moment_muB": 0.01, "guest_bader_charge_e": -0.2, "sheet_bonds_opened": ["Mo–S from 2.34 to 4.23 Å"], "sheet_bonds_made": ["Mo–S from 3.96 to 2.57 Å", "Mo–S from 3.90 to 2.63 Å"], "largest_move_of_a_sheet_atom_A": 2.38, "cell_moment_muB": {"r²SCAN+rVV10": 0.0, "HSE06+rVV10": 0.0, "rev-vdW-DF2": 0.0, "RPBE": 0.0}, "highest_filled_and_lowest_empty_level_from_the_upper_vacuum_eV": {"r²SCAN+rVV10": [-5.84, -5.52], "HSE06+rVV10": [-6.18, -5.4]}, "energy_of_bending_the_sheet_alone_eV": 2.07}, "path": {"about": "From above to below, in r²SCAN+rVV10, without the finer mesh. Energies count from the landing from above, and the images' include the smearing's entropy.", "steps": [{"minimum_eV": 0.0, "height_A": 1.62, "nearest_neighbours_A": {"Mo": [2.62, 2.62, 2.63]}}, {"hop": "climbed", "top_eV": 1.82, "images_height_A": [1.62, 1.6, 1.34, 1.02, 0.97, 0.9, 0.66], "images_eV": [0.0, 0.57, 1.37, 1.59, 1.82, 1.78, 1.43], "images_cell_moment_muB": [0.0, 0.0, 0.0, 0.0, 2.0, 2.0, 2.0]}, {"minimum_eV": 1.43, "height_A": 0.66, "nearest_neighbours_A": {"S": [2.31, 2.34], "Mo": [2.64, 2.73, 2.73]}}, {"hop": "climbed", "top_eV": 1.79, "images_height_A": [0.66, 0.79, 0.96, 0.94, 0.89], "images_eV": [1.43, 1.54, 1.69, 1.79, 1.7], "images_cell_moment_muB": [2.0, 2.0, 2.0, 0.0, 0.0]}, {"minimum_eV": 1.7, "height_A": 0.89, "nearest_neighbours_A": {"S": [2.2, 2.3], "Mo": [2.59, 2.69, 2.79]}}, {"hop": "climbed", "top_eV": 1.92, "images_height_A": [0.89, 0.53, -0.04, -0.39, -0.75], "images_eV": [1.7, 1.92, 1.58, 1.51, 1.43], "images_cell_moment_muB": [0.0, 0.0, 0.0, 0.0, 2.0]}, {"minimum_eV": 1.43, "height_A": -0.75, "nearest_neighbours_A": {"S": [2.31, 2.34], "Mo": [2.64, 2.73, 2.74]}}, {"hop": "climbed", "top_eV": 1.82, "images_height_A": [-0.75, -0.96, -1.05, -1.11, -1.19], "images_eV": [1.43, 1.56, 1.79, 1.82, 1.56], "images_cell_moment_muB": [2.0, 2.0, 2.0, 2.0, 2.0]}, {"minimum_eV": 1.56, "height_A": -1.19, "nearest_neighbours_A": {"S": [2.35, 2.4, 2.4], "Mo": [2.56, 2.56, 2.77]}}], "crosses_this_far_from_the_axis_A": 1.5}, "structures": {"about": "Cartesian positions in Å, from r²SCAN+rVV10, of the guest and of 24 of the sheet's atoms about its way.", "cell": [[15.132, 8.737, 0.0], [-15.132, 8.737, 0.0], [0.0, 0.0, 17.0]], "empty": ["Mo 3.39 -1.95 -0.01", "Mo 1.92 1.11 -0.10", "S 3.41 0.02 1.49", "S 3.48 -0.01 -1.54", "Mo 5.11 0.97 0.00", "Mo -1.92 1.11 -0.10", "S 0.00 0.00 -0.84", "Mo -3.39 3.94 0.00", "S -1.72 2.94 1.49", "S -1.73 3.02 -1.54", "Mo 0.00 3.91 -0.01", "S 1.72 2.94 1.49", "S 1.73 3.02 -1.54", "S 0.00 5.83 1.49", "S 0.00 5.84 -1.50", "Mo 3.39 3.94 0.00", "Mo -3.39 -1.95 -0.01", "S -1.69 -2.96 1.49", "S -1.75 -3.01 -1.54", "Mo 0.00 -2.22 -0.10", "S 1.69 -2.96 1.49", "S 1.75 -3.01 -1.54", "S -3.41 0.02 1.48", "S -3.48 -0.01 -1.54"], "landing_from_above": ["Pt 0.00 0.00 1.69", "Mo 3.35 -1.93 0.00", "Mo 1.73 1.00 -0.01", "S 3.36 0.00 1.50", "S 3.38 0.02 -1.52", "Mo 5.05 0.97 0.00", "Mo -1.73 1.00 -0.01", "S 0.00 0.00 -1.42", "Mo -3.37 3.89 0.00", "S -1.68 2.90 1.50", "S -1.70 2.92 -1.52", "Mo 0.00 3.87 0.00", "S 1.68 2.90 1.50", "S 1.70 2.92 -1.52", "S 0.00 5.81 1.49", "S 0.00 5.82 -1.50", "Mo 3.37 3.89 0.00", "Mo -3.35 -1.93 0.00", "S -1.67 -2.91 1.50", "S -1.67 -2.93 -1.52", "Mo 0.00 -2.00 0.00", "S 1.67 -2.91 1.50", "S 1.67 -2.93 -1.52", "S -3.36 0.00 1.50", "S -3.38 0.02 -1.52"], "landing_from_below": ["Pt 0.00 1.51 -1.25", "Mo 3.41 -1.97 -0.02", "Mo 2.17 1.07 0.03", "S 3.57 -0.07 1.57", "S 3.56 -0.03 -1.54", "Mo 5.18 0.93 0.01", "Mo -2.17 1.07 0.03", "S 0.00 0.02 0.57", "Mo -3.43 3.95 -0.05", "S -1.73 3.04 1.40", "S -1.83 3.00 -1.66", "Mo 0.00 4.04 -0.15", "S 1.73 3.04 1.40", "S 1.83 3.00 -1.66", "S 0.00 5.87 1.43", "S 0.00 5.94 -1.60", "Mo 3.43 3.95 -0.05", "Mo -3.41 -1.97 -0.02", "S -1.73 -2.99 1.50", "S -1.72 -2.97 -1.54", "Mo 0.00 -2.23 0.00", "S 1.73 -2.99 1.49", "S 1.72 -2.97 -1.54", "S -3.57 -0.07 1.57", "S -3.56 -0.03 -1.54"], "top_of_the_path": ["Pt 0.54 1.54 0.56", "Mo 3.50 -2.04 -0.02", "Mo 3.04 1.70 0.00", "S 3.68 -0.11 1.49", "S 3.60 -0.09 -1.53", "Mo 5.41 0.70 -0.05", "Mo -2.04 0.85 0.12", "S -0.39 -0.28 1.49", "Mo -3.38 3.87 -0.02", "S -1.73 2.96 1.53", "S -1.70 2.84 -1.43", "Mo -0.05 4.13 0.01", "S 1.75 3.32 1.56", "S 1.69 3.17 -1.49", "S -0.03 6.03 1.49", "S -0.04 5.96 -1.56", "Mo 3.33 4.28 -0.05", "Mo -3.49 -2.01 -0.02", "S -1.85 -3.06 1.53", "S -1.79 -2.94 -1.53", "Mo -0.18 -2.17 0.09", "S 1.72 -2.93 1.48", "S 1.63 -2.86 -1.48", "S -3.64 -0.11 1.57", "S -3.49 -0.08 -1.52"]}, "run_times": ["relaxation with r²SCAN+rVV10 in our DFT code (3 atoms): 6 s on 8 vCPUs (AMD EPYC).", "starting structures, relaxed by the learned potential PET-MAD-S 1.6 (80 atoms): 43 s on 4 vCPUs (AMD EPYC).", "r²SCAN+rVV10 relaxations in our DFT code, with searches for lower electronic states, 27 runs (80 to 81 atoms): 249 to 1,960 s each on 16 vCPUs (AMD EPYC, Intel Xeon).", "a search for resting places and paths, by the learned potential PET-MAD-S 1.6 (81 atoms): 1,038 s on 8 vCPUs (AMD EPYC).", "r²SCAN+rVV10 climbing elastic band in our DFT code, with a search for lower electronic states at its top, 7 runs (81 atoms): 1,810 to 3,921 s each on 16 vCPUs (AMD EPYC, Intel Xeon).", "single points in our DFT code, with searches for lower electronic states, by r²SCAN+rVV10, rev-vdW-DF2, RPBE, 5 runs (1 to 81 atoms): 229 to 2,550 s each on 16 vCPUs (AMD EPYC, Intel Xeon).", "HSE06+rVV10 single point in our DFT code, started from r²SCAN+rVV10's, with searches for lower electronic states, 3 runs (81 atoms): 68 to 75 s each on one H100.", "single points in our DFT code, with searches for lower electronic states, by r²SCAN+rVV10 (80 atoms): 798 s on 16 vCPUs (Intel Xeon).", "HSE06+rVV10 single point in our DFT code, started from r²SCAN+rVV10's, with searches for lower electronic states, 2 runs (1 to 80 atoms): 45 to 49 s each on one H200.", "r²SCAN+rVV10 relaxation of the solid metal in our DFT code (1 atoms): 10 s on 8 vCPUs (AMD EPYC)."]}